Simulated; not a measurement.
{"material": "amorphous Ge₃₄Se₄₃Te₂₃", "nominal_atomic_percent": {"Ge": 34.0, "Se": 43.0, "Te": 23.0}, "how_its_cells_were_made": "A learned potential (a NEP) cooled 6 melts of about 100 atoms (starting temperature 1200 K) at 0.7 K/ps, under 0.3 GPa, and another, PET-MAD, annealed them. VASP, in r²SCAN+rVV10 without spin, then relaxed each glass's atoms and volume at 0 K. The melts were cooled under a load, which was chosen to bring six trial glasses near their measured densities. So fast a quench leaves more disorder than a real glass has, and the composition may really crystallise or unmix.", "cell": "Number 6 of 6. One cell's values scatter about the glass's.", "atoms_in_the_cell": {"Ge": 34, "Se": 43, "Te": 23}, "structure": {"method": "A learned potential's quench, last relaxed in r²SCAN+rVV10 by our DFT code.", "cubic_cell_side_angstrom": 14.485, "positions_angstrom": {"Ge": [[13.15, 1.64, 12.0], [12.36, 11.06, 9.91], [2.13, 9.02, 10.58], [5.24, 6.05, 4.92], [6.46, 4.33, 7.42], [6.86, 0.33, 11.61], [9.38, 9.91, 11.42], [6.52, 2.42, 13.0], [11.57, 4.45, 3.95], [2.43, 4.15, 6.68], [9.19, 12.39, 4.09], [6.26, 8.81, 13.46], [12.13, 3.11, 0.65], [12.37, 14.28, 1.28], [12.08, 14.45, 8.91], [5.78, 12.3, 4.22], [9.75, 5.95, 7.14], [12.41, 0.39, 5.07], [6.56, 13.64, 0.59], [1.81, 9.64, 7.57], [0.54, 4.46, 13.32], [4.55, 1.4, 7.09], [4.01, 3.82, 14.25], [3.04, 10.84, 13.69], [11.89, 11.55, 13.73], [2.76, 12.83, 6.19], [7.18, 8.58, 6.58], [8.07, 5.85, 12.82], [10.38, 8.23, 14.19], [0.29, 6.85, 5.26], [4.4, 14.32, 14.09], [12.13, 11.33, 2.97], [1.08, 0.34, 7.87], [12.85, 7.92, 3.09]], "Se": [[8.05, 13.44, 13.26], [0.31, 8.58, 9.08], [10.27, 6.62, 12.47], [0.79, 11.71, 6.97], [13.22, 1.32, 7.22], [5.91, 8.21, 4.42], [4.33, 5.74, 7.25], [3.59, 1.72, 0.9], [3.72, 9.81, 8.97], [13.78, 12.86, 14.24], [3.4, 5.57, 3.51], [1.78, 0.39, 5.42], [6.66, 7.37, 11.6], [7.91, 5.68, 8.69], [4.59, 3.69, 12.02], [0.06, 6.24, 2.96], [10.78, 10.61, 4.7], [3.56, 11.5, 4.43], [11.36, 1.4, 13.62], [12.37, 9.25, 13.33], [10.7, 12.12, 11.7], [10.52, 11.95, 1.2], [0.3, 5.13, 6.91], [5.14, 10.7, 12.53], [12.72, 8.0, 5.48], [12.89, 5.12, 14.12], [8.38, 3.68, 12.07], [11.43, 12.4, 8.03], [10.35, 3.2, 2.12], [1.32, 10.74, 12.01], [2.93, 6.93, 11.42], [4.49, 14.14, 11.75], [10.14, 0.12, 5.27], [7.54, 6.1, 0.68], [13.8, 9.87, 2.16], [6.38, 2.28, 8.53], [8.37, 9.58, 14.47], [9.18, 7.56, 5.54], [0.68, 2.05, 13.26], [2.17, 5.17, 0.39], [6.86, 4.32, 5.07], [13.35, 2.5, 4.19], [2.63, 12.91, 0.33]], "Te": [[0.79, 5.59, 10.99], [4.88, 7.57, 0.78], [13.93, 13.99, 10.71], [10.51, 7.33, 2.17], [2.61, 9.14, 1.09], [10.44, 9.23, 8.89], [7.59, 11.08, 9.74], [2.96, 3.17, 4.31], [10.26, 1.51, 9.92], [7.46, 11.42, 6.06], [6.21, 3.95, 1.22], [14.28, 2.03, 1.77], [10.23, 3.61, 6.16], [12.37, 3.43, 10.34], [5.93, 0.45, 4.29], [6.37, 11.36, 1.91], [7.76, 0.71, 2.25], [2.5, 2.57, 8.71], [13.86, 13.16, 3.72], [4.34, 13.42, 8.15], [11.65, 6.7, 8.77], [2.38, 8.32, 5.41], [7.93, 13.79, 9.34]]}}, "density": {"method": "The volume that VASP's r²SCAN+rVV10 gave after the learned potential's quench.", "known_error": "It was about 4% under the measured density in 32 chalcogenide glasses and films.", "g_per_cm3": 4.81}, "thermal_conductivity": {"method": "Calculated by the harmonic theory of Allen and Feldman, in r²SCAN+rVV10 without spin, by our plane-wave PAW DFT code. That relaxed the cell's atoms again at its volume, to 0.003 eV/Å, and found its force constants by perturbation theory, at 300 eV and Γ. They were interpolated to 4×4×4 wavevectors, with the long-ranged forces of the Born charges. A mode's diffusivity sums its couplings to the others by the heat flux, and we gave that sum's delta function a Gaussian's standard deviation of 0.37 meV, which is four spacings of the lower half of the modes. The modes have Bose–Einstein statistics, and the structure is frozen at every temperature. Anharmonicity, the long free paths of sound waves, any electrons' heat and a film's interfaces are left out.", "known_error": "It usually reads low, and it failed its check on changes. For about 35 chalcogenide glasses and films at room temperature, it gave a median of about 0.75 of the measured value, and 0.6 to 1.15 for eight in ten. Most bulk selenides read about 0.7, as did Ge₂Sb₂Te₅, the best-measured film, while one laboratory's films and two Te-rich glasses mostly read high. It followed the changes among bulk Ge–Ga–Se glasses, but among like tellurides it did worse than assuming none. Other temperatures are unchecked, and many such glasses soften or crystallise below 600 K.", "at_300_k_w_per_m_k": 0.139, "along_x_y_and_z_at_300_k_w_per_m_k": [0.128, 0.159, 0.13], "by_temperature_w_per_m_k": {"100 K": 0.127, "150 K": 0.134, "200 K": 0.137, "250 K": 0.138, "300 K": 0.139, "400 K": 0.14, "500 K": 0.14, "600 K": 0.14}}, "dielectric_response": {"method": "Perturbation theory in r²SCAN+rVV10 by our DFT code, on one shifted k-point, with the ions' part from the harmonic modes at Γ. One soft mode can dominate that part in a cell.", "known_error": "These weren't checked against measurements, and defect levels in a quenched cell's gap can inflate them. In 99 chalcogenide cells the electronic constant was a median 6% above that of a method in VASP, and the static one 9%. In this cell, the program warned that the k-points may be too few for this response.", "electronic_dielectric_constant": 9.32, "static_dielectric_constant": 15.4, "mean_born_charges_e": {"Ge": 2.26, "Se": -1.49, "Te": -0.55}}, "run_times": ["r²SCAN+rVV10 relaxation, perturbation theory with a field and Allen–Feldman sums in our DFT code (100 atoms): 1,031 s on 16 vCPUs (AMD EPYC)."]}